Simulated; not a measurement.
{"formula": "ZnTa2O6", "space_group": "Pbcn", "property": "Seebeck coefficient against doping and temperature", "of": {"carriers": "holes"}, "method": {"name": "Boltzmann equation at a constant relaxation time, on HSE06's bands with spin–orbit coupling, as our own script fitted them to its levels and r²SCAN's", "program": "The DFT code and BoltzTraP2 26.3.1", "known_error": "In our only tests with gaps over 1 eV in r²SCAN, on three oxides and TiCoSb, whose gaps reach 2.2 eV, it fell short of all 14 measured coefficients, typically by a third. Our checks add no k-points between the lines that a note describes, so a value can occasionally be off by several times what they show, above all where many bands cross near an edge, as in a supercell."}, "notes": ["Each mass is that of one parabolic band with as many holes and the same conductivity or Seebeck coefficient.", "The values without an axis are for grains of all orientations side by side.", "While one sign of carrier conducts, the coefficient depends on how the relaxation time changes with energy, and not on its length. The second set of values has scattering in proportion to the density of states, which in doped crystals missed measurements by more, nearly always falling short, and sometimes had the wrong sign.", "Doping only moves the Fermi level in the static crystal's bands, which is crude at 10²¹ per cm³. Phonon drag and polarons are left out, and whether the crystal can be so doped or so heated isn't calculated.", "The remaining notes are on the crystal's structure and ground state.", "In a wide-gap oxide of Ti, V, Nb, Ta, Mo or W, the gap in r²SCAN is typically 0 to 15% below the measured edge of absorption, by our tests."], "caution": "Some of these results are doubtful; see the notes after them.", "structure": {"cell": {"a": 4.707, "b": 17.119, "c": 5.059}, "sites": [["Zn", "4c", 0, 0.1022, 0.25], ["Ta", "4c", 0, 0.444, 0.25], ["Ta", "4c", 0, 0.7802, 0.25], ["O", "8d", 0.2187, 0.4646, 0.5719], ["O", "8d", 0.2299, 0.1286, 0.5987], ["O", "8d", 0.239, 0.2106, 0.0738]], "relaxed_in": "r²SCAN", "starting_structure": "a measured one from the Crystallography Open Database"}, "values": {"net_doping_per_cm3": [1e+18, 1e+19, 1e+20, 1e+21], "seebeck_coefficient_microvolt_per_K": {"300 K": [689, 491, 300, 143], "600 K": [792, 594, 396, 205], "900 K": [836, 637, 439, 243]}, "seebeck_coefficient_with_scattering_by_density_of_states_microvolt_per_K": {"300 K": [596, 398, 206, 48], "600 K": [713, 515, 318, 135], "900 K": [775, 577, 379, 188]}, "seebeck_coefficient_by_axis_microvolt_per_K": {"a": {"300 K": [678, 480, 287, 123], "600 K": [774, 576, 378, 187], "900 K": [820, 622, 424, 228]}, "b": {"300 K": [625, 428, 238, null], "600 K": [null, null, null, null], "900 K": [null, null, null, null]}, "c": {"300 K": [740, 542, 351, 182], "600 K": [820, 622, 424, 227], "900 K": [851, 652, 454, 255]}}, "conductivity_over_relaxation_time_1e18_per_ohm_m_s": {"300 K": [0.011, 0.11, 1.0, 7.9], "600 K": [0.0063, 0.063, 0.62, 5.5], "900 K": [0.0045, 0.045, 0.45, 4.2]}, "conductivity_over_relaxation_time_by_axis_1e18_per_ohm_m_s": {"a": {"300 K": [0.02, 0.2, 1.9, 14], "600 K": [0.011, 0.11, 1.0, 8.9], "900 K": [0.0071, 0.071, 0.7, 6.4]}, "b": {"300 K": [0.0031, 0.031, 0.27, null], "600 K": [null, null, null, null], "900 K": [null, null, null, null]}, "c": {"300 K": [0.0083, 0.083, 0.83, 8.2], "600 K": [0.0069, 0.069, 0.68, 6.6], "900 K": [0.0055, 0.055, 0.55, 5.3]}}, "fermi_level_below_the_valence_band_top_eV": {"300 K": [-0.14, -0.08, -0.02, 0.06], "600 K": [-0.36, -0.24, -0.12, 0.01], "900 K": [-0.6, -0.42, -0.24, -0.05]}, "conductivity_mass_in_electron_masses": {"300 K": [2.7, 2.7, 2.8, 3.6], "600 K": [4.5, 4.5, 4.6, 5.1], "900 K": [6.2, 6.2, 6.3, 6.7]}, "seebeck_mass_in_electron_masses": {"300 K": [4.5, 4.6, 4.7, 5.7], "600 K": [5.0, 5.0, 5.1, 5.0], "900 K": [4.7, 4.7, 4.7, 4.6]}, "highest_power_factor_over_relaxation_time_1e10_W_per_m_K2_s": {"300 K": 16, "600 K": 23, "900 K": 25}, "doping_at_that_power_factor_per_cm3": {"300 K": 9e+20, "600 K": 1e+21, "900 K": 1e+21}, "seebeck_coefficient_at_that_power_factor_microvolt_per_K": {"300 K": 147, "600 K": 205, "900 K": 243}, "gap_of_these_bands_eV": 4.6}, "ground_state": {"method": "r²SCAN", "program": "dft", "energy_above_hull_meV_per_atom": 0, "magnetic_order": "none"}, "notes_on_the_results": {"notes": ["The bands are r²SCAN's, corrected by a fit to HSE06's own levels at 36 k-points. Near the edges the fit misses a point that is left out of it by about 5 meV, on average.", "The bands have a gap of 4.60 eV, against a gap of 3.44 eV in r²SCAN with spin–orbit coupling.", "The sums count the calculated bands' states within 1.2 eV of the band edges, with BoltzTraP2's limit on the Fermi function's argument (fd._FD_XMAX) set to 60. For the second set, our script finds the mean squared velocity at each energy in bins of 0.005 meV, on up to eight randomly shifted k-meshes.", "BoltzTraP2 interpolated the bands from 504 k-points that symmetry leaves distinct, and misses further points near the edges by about 2 meV. The crystal's lattice planes lie up to 17.1 Å apart, so each k-point near a band edge was put on a line of 16 across the zone, at right angles to those planes. As a check, the sums were repeated with lines of half as many, and with a Fourier series that is smoother from one line to the next, each time with other random shifts. That changes the given tables of Seebeck coefficients and conductivities by 4% or less, with a coefficient's size taken as at least 86 μV/K and at most 500. Any that it changes by over 5%, or doesn't give, is null, as is an axis's coefficient wherever its conductivity is. So is any mass or power factor that rests on one, or itself changes by over 10%, or whose best doping isn't settled.", "The highest power factor is sought among the dopings of 10¹⁷ to 10²¹ per cm³ that give the coefficient the carriers' own sign, and leave the Fermi level within 0.5 eV of the gap. At 600 and 900 K it is still rising at one of those limits."]}, "run_times": {"this_property": ["r²SCAN+SOC single point with band energies, 14 runs (36 atoms, 24 k-points): from 20 s (bands at 6 k-points) to 4.0 min (bands at 47 k-points) on 16 vCPUs, summing to 22 min.", "Gaussian-process model of a hybrid's correction to the bands, 3 runs: 1 to 2 s each on 4 vCPUs (Intel Xeon), summing to 5 s.", "HSE06+SOC single point with band energies, 5 runs (36 atoms, 12 k-points, bands at 6 k-points, light settings): 2.3 to 2.8 min each on 32 vCPUs (AMD EPYC), summing to 12 min.", "BoltzTraP2, band interpolation and Boltzmann transport, 3 runs (36 atoms, 28 bands): from 19 s (277 irreducible k-points) to 43 s (504 irreducible k-points) on 4 vCPUs (AMD EPYC), summing to 1.7 min.", "Together these used 13 vCPU-hours."]}}